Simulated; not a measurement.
{"formula": "Cu2B2SeS3", "space_group": "C2", "property": "band gap", "method": {"name": "HSE06, without phonons or spin–orbit coupling, but for the values that name the coupling", "program": "dft", "known_error": "In our tests on 80 compounds of Cu or Ag, HSE06 missed the measured gap by 0.35 eV on average, and was usually too narrow."}, "values": {"band_gap_eV": 2.57, "gap_type": "direct", "valence_top_at": "Γ", "conduction_bottom_at": "Γ", "least_direct_gap_eV": 2.57, "band_gap_with_spin_orbit_eV": 2.57}, "structure": {"cell": {"a": 10.437, "b": 5.014, "c": 5.115, "beta": 118.37}, "sites": [["Cu", "4c", 0.1335, 0, 0.8729], ["B", "4c", 0.1284, 0.5226, 0.388], ["Se", "2a", 0, 0.3104, 0], ["S", "2b", 0, 0.7169, 0.5], ["S", "4c", 0.2499, 0.7674, 0.3059]], "relaxed_in": "r²SCAN", "starting_structure": "a calculated one from the Open Quantum Materials Database"}, "ground_state": {"method": "r²SCAN", "program": "dft", "energy_above_hull_meV_per_atom": 21, "band_gap_eV": 1.8, "magnetic_order": "none"}, "notes_on_the_results": {"notes": ["Spin–orbit coupling doesn't change the gap in r²SCAN on this structure, and so is taken not to change HSE06's."]}, "run_times": {"this_property": ["HSE06 single point with band energies (8 atoms, 75 k-points, bands at 3 k-points): 33 s on 16 vCPUs (AMD EPYC).", "r²SCAN+SOC single point with band energies (8 atoms, 75 k-points, with a search for the band edges): 71 s on 16 vCPUs (AMD EPYC).", "Together these used 28 vCPU-minutes.", "Of these, the runs added for a study of the band edges with spin–orbit coupling used 19 vCPU-minutes."]}}